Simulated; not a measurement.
{"formula": "Ag2ZnZr2F14", "space_group": "C2/m", "property": "relaxed structure and formation energy", "method": {"name": "r²SCAN", "program": "dft", "known_error": "On oxides and halides in our tests, it missed measured formation enthalpies by 0.07 eV per atom and volumes by 1% on average. Its competing phases and elements may have used any of our builds. Put on one zero, their energies agreed within 0.13 meV per atom in nine of ten, but about one magnetic run in fifty ended in another state."}, "notes": ["A learned potential took the relaxation's first steps, and DFT finished it. No distortion of lower symmetry was looked for, except any that an order of spins or orbitals brings, so the crystal may be unstable against one.", "The hull is built from a list of measured and predicted phases of these elements, in the same method. Most of those were relaxed by a learned potential and then loosely by DFT, which in a few left the potential's cell as it was.", "In our tests the cohesive energies of 22 transition metals missed by 0.4 eV per atom on average, and a compound carries its elements' errors in proportion.", "A label such as F1 counts that element's sites, in the structure's order.", "A crystal with this formula and space group has been made, but this one began from another, predicted structure, and needn't have the same arrangement of atoms.", "The formation energy is relative to fcc Ag, hcp Zn, ω-Zr (lower in r²SCAN than its usual form) and F₂ molecules.", "Our list of phases has no other structure of this formula, so none was compared.", "Its gap is called direct or indirect in the zone of the magnetic cell, which is twice as large as the crystal's primitive cell and folds its bands.", "r²SCAN can choose the wrong magnetic order, or give one to a crystal that really has none."], "caution": "Some of these results are doubtful; see the notes after them.", "values": {"formation_energy_eV_per_atom": -2.95, "energy_above_hull_meV_per_atom": 7, "cohesive_energy_eV_per_atom": 4.58, "band_gap_eV": 1.09, "gap_is_direct": false, "least_direct_gap_eV": 1.16, "density_g_per_cm3": 4.42, "volume_Å3_per_atom": 14.44, "magnetic_order": "antiferromagnetic", "kind_of_order_is_decided_in_this_method": true, "net_moment_μB_per_formula_unit": 0.0, "dimensions_of_bonding": 3, "is_polar": false, "nearest_neighbours_Å": {"Zr–F": 2.0, "Zn–F": 2.01, "Ag–F": 2.02}, "neighbours": {"Ag": "8 F (4 at 2.02 to 2.13 and 4 at 2.67 to 2.77 Å) [distorted AgF₈ hexagonal bipyramid]", "Zn": "6 F (4 at 2.01 and 2 at 2.04 Å) [ZnF₆ octahedron, angles 84 to 96°]", "Zr": "7 F at 2.00 to 2.10 Å [ZrF₇ pentagonal bipyramid]", "F1": "2 Zr at 2.10 Å (180° apart)", "F2": "2 Ag at 2.02 Å (180° apart)", "F3": "1 Zr at 2.00 Å and 1 Zn at 2.04 Å (Zr–F–Zn 174°)", "F4": "1 Zr at 2.02 Å and 1 Ag at 2.12 Å (Zr–F–Ag 176°)", "F5": "1 Zn at 2.01 Å, 1 Zr at 2.07 Å (Zn–F–Zr 148°) and 1 Ag at 2.77 Å", "F6": "1 Zr at 2.10 Å and 2 Ag at 2.13 and 2.67 Å"}, "shortest_distances_of_other_pairs_Å": {"Ag–Zr": 3.79, "Ag–Zn": 3.92, "Zn–Zr": 3.93}, "lowest_mixture_of_other_formulas": [{"formula": "ZrF4", "space_group": "P2_1/c", "share_of_atoms": 0.526, "formation_energy_eV_per_atom": -4.045, "structure_is_from": "the Materials Project"}, {"formula": "AgF2", "space_group": "Pbca", "share_of_atoms": 0.316, "formation_energy_eV_per_atom": -1.328, "structure_is_from": "the Materials Project"}, {"formula": "ZnF2", "space_group": "P4_2/mnm", "share_of_atoms": 0.158, "formation_energy_eV_per_atom": -2.591, "structure_is_from": "the Materials Project"}], "energy_above_that_mixture_meV_per_atom": 7}, "structure": {"cell": {"a": 9.022, "b": 6.643, "c": 9.157, "beta": 91}, "sites": [["Ag", "4i", 0.1915, 0, 0.3881], ["Zn", "2a", 0, 0, 0], ["Zr", "4i", 0.392, 0, 0.7947], ["F", "2b", 0, 0.5, 0], ["F", "2c", 0, 0, 0.5], ["F", "4i", 0.1926, 0, 0.8866], ["F", "4i", 0.4011, 0, 0.2872], ["F", "8j", 0.0846, 0.202, 0.1428], ["F", "8j", 0.1835, 0.32, 0.3796]], "relaxed_in": "r²SCAN", "before_relaxation": {"source": "a calculated one from the Alexandria database", "space_group": "C2/m", "cell": {"a": 9.185, "b": 6.74, "c": 9.338, "beta": 90.44}, "sites": [["Ag", "4i", 0.1902, 0, 0.3886], ["Zn", "2a", 0, 0, 0], ["Zr", "4i", 0.3943, 0, 0.7958], ["F", "2b", 0, 0.5, 0], ["F", "2c", 0, 0, 0.5], ["F", "4i", 0.1949, 0, 0.8871], ["F", "4i", 0.3997, 0, 0.2865], ["F", "8j", 0.0823, 0.2026, 0.1426], ["F", "8j", 0.1799, 0.3205, 0.3781]]}}, "notes_on_the_results": {"notes": ["Through its 8 F, Ag shares edges with 2 Ag, 1 Zn and 3 Zr, and corners with 1 Ag and 1 Zr. Through its 6 F, Zn shares edges with 2 Ag, and corners with 6 Zr. Through its 7 F, Zr shares edges with 3 Ag, and corners with 1 Ag, 3 Zn and 1 Zr.", "The relaxed crystal is itself among the listed phases, one from the Materials Project, and the Materials Project or the COD lists a sample in its space group.", "Without a U, the gap in r²SCAN of a compound with moments on an open d shell can be several times too narrow."]}, "run_times": {"relaxation_and_ground_state": ["The learned potential PET-MAD, first guess at the structure, which DFT may not use (19 atoms): 19 s on 4 vCPUs (AMD EPYC).", "r²SCAN single point, 8 runs (19 atoms): from 11 s (48 k-points, light settings) to 27 s (48 k-points, spin-polarised, light settings) on 4 vCPUs, summing to 2.2 min.", "r²SCAN single point, 16 runs: from 8 s (19 atoms, 128 k-points) to 81 s (76 atoms, 32 k-points, spin-polarised) on 16 vCPUs (AMD EPYC), summing to 5.9 min.", "r²SCAN relaxation, 5 runs: from 11 s (19 atoms, 75 k-points, 6 steps) to 74 s (76 atoms, 8 k-points, spin-polarised, 5 steps) on 16 vCPUs (AMD EPYC), summing to 2.8 min.", "r²SCAN single point with band energies, 3 runs (38 atoms, 64 k-points, spin-polarised): from 79 s (bands at 103 k-points) to 80 s (bands at 51 k-points) on 16 vCPUs (AMD EPYC), summing to 4.0 min.", "Together these used 3.5 vCPU-hours."]}}